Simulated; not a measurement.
{"formula": "SrNiBN", "space_group": "P4/nmm", "property": "orbital make-up of the electronic states", "method": {"name": "r²SCAN, with Löwdin's projections of the states", "program": "our DFT code", "known_error": "In our tests on 61 crystals, our DFT code and VASP agreed within 0.05 eV on a centre and 1 point on a share nine times in ten, but another choice of orbitals often changes a share by 10 to 60% of itself, and typically moves a centre by 0.1 eV, or by 0.3 for an early metal's d and 0.7 for a metal's p."}, "notes": ["Our DFT code projects the states on free atoms' orbitals, made orthogonal by Löwdin's method, and our own script averages over energy, so counts and shares are approximate.", "A shell's centre is the mean energy of the middle 80% of its filled states, over all its element's atoms, and its marks are the means around their 10% and 90% points. Its count includes its share of the bonds, so a formally empty shell has one too.", "What a shell has below the lowest energy that is counted, as in the 2s bands of N, O and F, is left out, so its count can be short.", "Energies are from the Fermi level, and states are counted down to −12 eV. A shell may have gaps between its marks, so its centre is a mean and needn't be a level. Weight in a distant band can pull a mark far out, and the centre too.", "Densities of states are of both spins, and are converged to about 5%, except beside narrow peaks and in dips. Those at the Fermi level are averaged over about 0.1 eV, so beside a steep edge they take in its tail.", "The rest of the states lies in shells that aren't named, such as most elements' outer s, or in no orbital, as between the atoms. Most metals' empty p shells aren't projected on, so their neighbours' counts and shares take in part of that weight.", "The empty d shell of Sr is projected on for the shares, and not for the counts.", "The d shell of Sr is wide enough to take in part of the neighbours' states, so its weight at the Fermi level can be too high."], "caution": "The crystal's structure or ground state is in some doubt; see the notes after the results.", "values": {"filled_shells": {"Ni 3d": {"electrons_per_atom": 8.9, "centre_eV": -2.26, "lower_mark_eV": -4.2, "upper_mark_eV": -1.5}, "B 2p": {"electrons_per_atom": 2.2, "centre_eV": -4.83, "lower_mark_eV": -7.1, "upper_mark_eV": -3.1}, "N 2p": {"electrons_per_atom": 4.4, "centre_eV": -4.01, "lower_mark_eV": -6.3, "upper_mark_eV": -1.8}}, "states_at_the_fermi_level_per_eV_per_atom": 0.083, "mean_states_per_eV_per_atom_in_ranges_from_the_fermi_level": {"−1.5 to 0 eV": 0.2, "−0.3 to 0 eV": 0.075, "0 to 0.3 eV": 0.19, "0 to 1.5 eV": 0.33}, "shares_at_the_fermi_level_percent": {"Sr 4d": 30, "Ni 3d": 25, "B 2p": 15, "N 2p": 11, "the rest": 18}, "states_at_the_fermi_level_per_eV_per_atom_of_its_element": {"Sr 4d": 0.1, "Ni 3d": 0.082, "B 2p": 0.05, "N 2p": 0.038}}, "structure": {"origin_choice": 2, "cell": {"a": 3.699, "c": 7.689}, "sites": [["Sr", "2c", 0.25, 0.25, 0.3312], ["Ni", "2a", 0.75, 0.25, 0], ["B", "2c", 0.25, 0.25, 0.8602], ["N", "2c", 0.25, 0.25, 0.6798]], "relaxed_in": "r²SCAN", "starting_structure": "a calculated one from the Open Quantum Materials Database"}, "ground_state": {"method": "r²SCAN", "program": "our DFT code", "energy_above_hull_meV_per_atom": 29, "magnetic_order": "none"}, "notes_on_the_results": {"notes": ["Within 1.5 eV of the Fermi level the density of states, per eV and atom and averaged over about 0.1 eV, is highest (1.41) at the lower end of that range. Within 1.5 eV of the Fermi level it is lowest (0.057) at −0.05 eV.", "The remaining notes are on the crystal's structure and ground state.", "The ground state's bands, in r²SCAN, touch or overlap only slightly, and that functional can close a real gap."]}, "run_times": {"this_property": ["Our DFT code, r²SCAN single point with density of states, 2 runs (8 atoms, 500 k-points, 2,916-point k-mesh for the density of states): 11 to 12 s each on 16 vCPUs (AMD EPYC).", "Of these, the runs added for the analysis of the shells (methods run: r²SCAN) used 2.9 vCPU-minutes.", "Of these, the runs added for the analysis of the Fermi level (methods run: r²SCAN) used 3.2 vCPU-minutes.", "A calculation may also rest on runs that weren't added for it."]}}